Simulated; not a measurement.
{"formula": "SrAlSi", "space_group": "P6_3/mmc", "property": "plasma frequency and Fermi velocity", "method": {"name": "r²SCAN", "program": "The DFT code and BoltzTraP2 26.3.1", "known_error": "In our tests on 28 metals, its plasma frequencies missed the measured ones by 13% in the median and were mostly too high, most of all in the magnets Fe and FeSn, at 1.7 and 2.6 times the measured."}, "notes": ["BoltzTraP2 interpolated the bands from 384 irreducible k-points. The sums over the Fermi surface are at 300 K, without spin–orbit coupling. The plasma frequency is Drude's, unscreened. All electrons are taken to have one mean free path λ, which isn't calculated. Correlations that make electrons heavier are left out."], "values": {"plasma_frequency_eV": 3.67, "rms_fermi_velocity_1e5_m_per_s": 5.63, "resistivity_times_mean_free_path_1e-16_ohm_m2": 21.2, "lowest_plasma_frequency_eV": 2.63, "highest_plasma_frequency_eV": 4.09, "resistivity_times_mean_free_path_along_best_axis_1e-16_ohm_m2": 17.1, "resistivity_times_mean_free_path_along_worst_axis_1e-16_ohm_m2": 40.4}, "structure": {"cell": {"a": 4.25, "c": 19.133}, "sites": [["Sr", "2a", 0, 0, 0], ["Sr", "2b", 0, 0, 0.25], ["Al", "4f", "1/3", "2/3", 0.1283], ["Si", "4f", "1/3", "2/3", 0.6217]], "relaxed_in": "r²SCAN", "starting_structure": "a calculated one from the Alexandria database"}, "ground_state": {"method": "r²SCAN", "program": "dft", "energy_above_hull_meV_per_atom": 0, "magnetic_order": "none"}, "notes_on_the_results": {"notes": ["The plasma frequency is 4.09 eV in the ab plane and 2.63 along c, with a root mean square of 3.67. On their own k-mesh, these sums have 0.41 states per eV and atom at the Fermi level.", "The resistivity times λ is 17.1 × 10⁻¹⁶ Ω m² in the ab plane and 40.4 along c, with a harmonic mean of 21.2."]}, "run_times": {"this_property": ["r²SCAN single point with band energies (12 atoms, 162 k-points, bands at 32 k-points): 15 s on 4 vCPUs (AMD EPYC).", "r²SCAN single point with band energies, 6 runs (12 atoms, 162 k-points): from 7 s (bands at 156 k-points) to 16 s (bands at 320 k-points) on 16 vCPUs (AMD EPYC), summing to 68 s.", "BoltzTraP2, band interpolation and Boltzmann transport, 4 runs (12 atoms, 6 bands): from 3 s (32 irreducible k-points) to 5 s (384 irreducible k-points) on 4 vCPUs (AMD EPYC), summing to 17 s.", "Together these used 20 vCPU-minutes."]}}